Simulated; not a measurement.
{"material": "amorphous Al₀.₆Y₀.₄O₁.₅ on Si", "family": "amorphous insulators on silicon, germanium and other cubic channels", "design": {"channel": "Si", "host": "Al", "guest": "Y", "share": 0.4, "nitrogen": 0}, "what": "one periodic stack of amorphous Al₀.₆Y₀.₄O₁.₅ and Si(001), with two interfaces", "formula": "Al30Y20O91Si88", "method": "A stack is periodic, with two abrupt interfaces on Si(001), and has no native oxide, interlayer, hydrogen or fixed charge. The insulator has just enough extra anions to take the electrons of the faces' cut bonds. The insulator was melted and quenched between the faces by the learned potential PET-MAD, with every mass set to 25 u, under restraints that keep the channel whole, its back bonds free of anions, the anions apart and the film unpolarised. Then r²SCAN relaxed it for up to about eight steps at one k-point, with the channel's inner planes held, and lined up the two sides by the potentials at their atoms. The insulator's edges are medians over 6 cells of the glass alone, which PET-MAD quenched and r²SCAN relaxed. They are from PBE0 with 1/ε∞ of exact exchange, in one snapshot of PET-MAD's zero-point and 300 K vibrations. The channel's edges are HSE06's at r²SCAN's lattice, with the valence edge raised as spin–orbit coupling raises r²SCAN's. The code is our DFT code, but for the channel's lattice and spin–orbit shift and the glass's ε∞, which are VASP's.", "check_against_measurements": {"summary": "This method failed its check, against internal photoemission from one group on 12 channels and photoemission from seven groups on silicon. Between channels, a change in the insulator's conduction edge over the channel's valence edge was 0.68 eV off (root mean square), where 0.5 was allowed and predicting no change gives 0.70. A change of insulator was 0.69 eV off for electrons, against 0.64, and 0.87 for holes, against 0.92. Without silica, both were about twice as far off as predicting no change. Against internal photoemission, the conduction edges of insulators other than silica lay 0.5 eV too low on silicon, on average, and 0.5 eV too high on germanium. Barriers for holes were 0.7 eV too high on average, and Al₂O₃'s and HfO₂'s on silicon 0.9 to 2.3 eV too high. Nine of the alloy channels weren't compared, SiGe among them. The channel's gap, which the barrier for electrons subtracts, is unchecked, as are the density, the permittivity and the bonds.", "properties": {}}, "caveats": ["The potential feels no long-range field, and it sets where the ions near the interface end up, and so the interface's dipole. Melting eight pairs again in r²SCAN moved their mean barriers by up to 0.7 eV, and the standard errors leave that out.", "A stack has a gap if r²SCAN gives it over 0.3 eV at its one k-point. The others are averaged in, and the mean is unsound if they are the majority.", "By our own rule, a cell is partly crystallised if its cations' strongest Bragg peak is over half a perfect crystal's. Glassy ones have 0.15 to 0.4 of it, and some lie between.", "The hybrid's gaps of these glasses can miss those of real films by about 2 eV either way. Silica's is 9.9 eV against a measured 8.9 (Afanas'ev and Stesmans, 2000)."], "why_null": "On silicon, melts by this potential put the conduction edges of Al₂O₃, AlN and ZrO₂ 0.9 to 1.7 eV below those from internal photoemission, so such melts' barriers are left null where the cations are mostly Al or mostly Zr.", "against_photoemission": "This very pair wasn't compared. In the check's Al₂O₃ on Si, the insulator's conduction edge over the channel's valence edge is 1.37 eV below the median of 4 series of measurements (whose values span 0.6 eV), and the barrier for holes is 1.87 eV above the median of 6 series of measurements (whose values span 1.0 eV). This design may miss by another amount.", "this_stack": {"electron_barrier_ev": null, "hole_barrier_ev": null, "r2scan_gap_at_one_k_point_ev": 1.231}, "mean_of_all_stacks": {"electron_barrier_ev": null, "hole_barrier_ev": null, "percent_with_a_gap": 90.0}, "partly_crystallised": false, "strongest_bragg_peak_of_the_cations": 0.235, "mean_atom_of_the_channel_faces": {"bonds_to_insulator_anions": 2.0, "bonds_to_insulator_cations": 0.0, "bonds_along_the_face": 0.0, "share_with_under_four_bonds": 0.0}, "largest_force_left_ev_angstrom": 0.122, "quench_ps": 13.8, "structure_from_learned_potential": {"lattice_angstrom": [[10.88, 0.0, 0.0], [0.0, 10.88, 0.0], [0.0, 0.0, 31.268]], "sites_fractional": [["Si", 0.9752, 0.9903, 0.437], ["Si", 0.2782, 0.2696, 0.4392], ["Si", 0.025, 0.5184, 0.4338], ["Si", 0.2366, 0.7256, 0.4377], ["Si", 0.5435, 0.006, 0.4389], ["Si", 0.7303, 0.2326, 0.4325], ["Si", 0.4905, 0.4719, 0.4311], ["Si", 0.779, 0.7733, 0.4316], ["Si", 0.1326, 0.3705, 0.3931], ["Si", 0.3824, 0.116, 0.3983], ["Si", 0.1272, 0.8778, 0.3972], ["Si", 0.3796, 0.6243, 0.3921], ["Si", 0.6246, 0.3667, 0.3874], ["Si", 0.8745, 0.1252, 0.39], ["Si", 0.6346, 0.8756, 0.3883], ["Si", 0.8819, 0.6242, 0.3911], ["Si", 0.0025, 0.2518, 0.3488], ["Si", 0.2517, 0.0006, 0.3518], ["Si", 0.0055, 0.7543, 0.349], ["Si", 0.2511, 0.5002, 0.3483], ["Si", 0.4944, 0.2416, 0.348], ["Si", 0.7534, 0.0032, 0.3456], ["Si", 0.5013, 0.7507, 0.3481], ["Si", 0.751, 0.5011, 0.3483], ["Si", 0.125, 0.125, 0.3045], ["Si", 0.375, 0.375, 0.3045], ["Si", 0.125, 0.625, 0.3045], ["Si", 0.375, 0.875, 0.3045], ["Si", 0.625, 0.125, 0.3045], ["Si", 0.875, 0.375, 0.3045], ["Si", 0.625, 0.625, 0.3045], ["Si", 0.875, 0.875, 0.3045], ["Si", 0.0, 0.0, 0.261], ["Si", 0.25, 0.25, 0.261], ["Si", 0.0, 0.5, 0.261], ["Si", 0.25, 0.75, 0.261], ["Si", 0.5, 0.0, 0.261], ["Si", 0.75, 0.25, 0.261], ["Si", 0.5, 0.5, 0.261], ["Si", 0.75, 0.75, 0.261], ["Si", 0.125, 0.375, 0.2175], ["Si", 0.375, 0.125, 0.2175], ["Si", 0.125, 0.875, 0.2175], ["Si", 0.375, 0.625, 0.2175], ["Si", 0.625, 0.375, 0.2175], ["Si", 0.875, 0.125, 0.2175], ["Si", 0.625, 0.875, 0.2175], ["Si", 0.875, 0.625, 0.2175], ["Si", 0.0, 0.25, 0.174], ["Si", 0.25, 0.0, 0.174], ["Si", 0.0, 0.75, 0.174], ["Si", 0.25, 0.5, 0.174], ["Si", 0.5, 0.25, 0.174], ["Si", 0.75, 0.0, 0.174], ["Si", 0.5, 0.75, 0.174], ["Si", 0.75, 0.5, 0.174], ["Si", 0.125, 0.125, 0.1305], ["Si", 0.375, 0.375, 0.1305], ["Si", 0.125, 0.625, 0.1305], ["Si", 0.375, 0.875, 0.1305], ["Si", 0.625, 0.125, 0.1305], ["Si", 0.875, 0.375, 0.1305], ["Si", 0.625, 0.625, 0.1305], ["Si", 0.875, 0.875, 0.1305], ["Si", 0.0003, 0.0036, 0.0853], ["Si", 0.2519, 0.2421, 0.0862], ["Si", 0.0005, 0.5043, 0.0895], ["Si", 0.2543, 0.7453, 0.0846], ["Si", 0.4986, 0.9987, 0.0839], ["Si", 0.7483, 0.2457, 0.0859], ["Si", 0.4995, 0.4976, 0.0871], ["Si", 0.7514, 0.7515, 0.0885], ["Si", 0.1218, 0.3763, 0.049], ["Si", 0.3665, 0.1139, 0.0373], ["Si", 0.1207, 0.8695, 0.043], ["Si", 0.3871, 0.6208, 0.0393], ["Si", 0.6128, 0.363, 0.043], ["Si", 0.8812, 0.1353, 0.0396], ["Si", 0.6283, 0.8666, 0.0424], ["Si", 0.8814, 0.6315, 0.0461], ["Si", 0.985, 0.2973, 0.9977], ["Si", 0.2568, 0.9548, 0.9944], ["Si", 0.9706, 0.7804, 0.9976], ["Si", 0.2526, 0.4838, 0.0043], ["Si", 0.4568, 0.2749, 0.9947], ["Si", 0.7668, 0.9865, 0.0024], ["Si", 0.5626, 0.6964, 0.9985], ["Si", 0.7597, 0.4882, 0.0127], ["O", 0.703, 0.5745, 0.8851], ["Al", 0.9048, 0.0233, 0.6088], ["O", 0.0115, 0.7956, 0.7209], ["Y", 0.5183, 0.7102, 0.4948], ["O", 0.6435, 0.8805, 0.6602], ["O", 0.8503, 0.4026, 0.7593], ["Al", 0.9987, 0.4633, 0.7532], ["Al", 0.1156, 0.2616, 0.5992], ["O", 0.0736, 0.0592, 0.7254], ["O", 0.669, 0.5888, 0.9861], ["O", 0.5881, 0.8405, 0.5743], ["O", 0.4556, 0.2808, 0.561], ["O", 0.5726, 0.6317, 0.6374], ["O", 0.5644, 0.5236, 0.4724], ["O", 0.8246, 0.3672, 0.854], ["O", 0.9371, 0.4961, 0.9156], ["Al", 0.528, 0.909, 0.623], ["O", 0.2627, 0.8081, 0.8943], ["Al", 0.7188, 0.622, 0.6648], ["Al", 0.1225, 0.4791, 0.6617], ["O", 0.0713, 0.3358, 0.5472], ["Al", 0.7865, 0.449, 0.905], ["Y", 0.2282, 0.9395, 0.6194], ["O", 0.0132, 0.9421, 0.6448], ["Al", 0.0569, 0.593, 0.9331], ["O", 0.1364, 0.8068, 0.8286], ["O", 0.8321, 0.9861, 0.7195], ["O", 0.705, 0.3302, 0.9292], ["O", 0.4793, 0.7155, 0.8776], ["O", 0.4017, 0.6986, 0.7241], ["O", 0.014, 0.5316, 0.7038], ["O", 0.3228, 0.5805, 0.8316], ["O", 0.7032, 0.607, 0.7213], ["O", 0.4554, 0.9568, 0.9084], ["O", 0.59, 0.8525, 0.7462], ["Al", 0.5549, 0.6819, 0.5846], ["O", 0.2145, 0.1325, 0.6135], ["Al", 0.9804, 0.9449, 0.7009], ["Y", 0.8456, 0.3259, 0.6252], ["Y", 0.0634, 0.9172, 0.8874], ["O", 0.2128, 0.3474, 0.8513], ["Al", 0.3503, 0.4147, 0.8293], ["O", 0.3024, 0.747, 0.4851], ["Al", 0.994, 0.6779, 0.6835], ["O", 0.9267, 0.5719, 0.556], ["Y", 0.9193, 0.1893, 0.7501], ["O", 0.9781, 0.1582, 0.5893], ["O", 0.5958, 0.2679, 0.6391], ["Y", 0.6215, 0.1849, 0.5721], ["Al", 0.4191, 0.8417, 0.747], ["O", 0.3396, 0.3708, 0.9841], ["O", 0.7736, 0.3361, 0.56], ["O", 0.5427, 0.9191, 0.4817], ["O", 0.3126, 0.2083, 0.7102], ["O", 0.8812, 0.1396, 0.8965], ["Al", 0.6735, 0.9447, 0.7089], ["O", 0.8633, 0.695, 0.6508], ["O", 0.3556, 0.3652, 0.7759], ["Al", 0.2573, 0.3522, 0.7315], ["Al", 0.4497, 0.6811, 0.8243], ["O", 0.7222, 0.7258, 0.477], ["Al", 0.2207, 0.6957, 0.8561], ["O", 0.0645, 0.269, 0.9555], ["O", 0.4102, 0.6628, 0.5571], ["O", 0.9217, 0.918, 0.8386], ["Al", 0.7497, 0.1791, 0.9239], ["O", 0.7015, 0.0473, 0.9579], ["O", 0.1595, 0.0837, 0.8707], ["Y", 0.918, 0.2016, 0.52], ["Al", 0.6574, 0.7077, 0.7611], ["O", 0.1887, 0.5571, 0.533], ["Al", 0.6092, 0.9843, 0.9134], ["Al", 0.1717, 0.197, 0.8302], ["Y", 0.3032, 0.3714, 0.5342], ["O", 0.5275, 0.0515, 0.8073], ["O", 0.632, 0.1288, 0.8865], ["O", 0.0997, 0.3377, 0.7464], ["Al", 0.6807, 0.1673, 0.6705], ["O", 0.97, 0.4768, 0.4805], ["O", 0.7543, 0.0854, 0.5323], ["Y", 0.6684, 0.4412, 0.8125], ["O", 0.256, 0.1182, 0.7907], ["Al", 0.3993, 0.8119, 0.925], ["Y", 0.3627, 0.9914, 0.8427], ["Y", 0.7259, 0.9537, 0.821], ["Y", 0.2361, 0.1911, 0.9278], ["Al", 0.5093, 0.2421, 0.8889], ["O", 0.8681, 0.3975, 0.9915], ["O", 0.6319, 0.1259, 0.4485], ["O", 0.6468, 0.6194, 0.5459], ["O", 0.1273, 0.6248, 0.4453], ["Y", 0.9831, 0.7315, 0.5916], ["O", 0.5748, 0.6161, 0.7984], ["O", 0.0141, 0.7422, 0.949], ["O", 0.7879, 0.3053, 0.4728], ["O", 0.1166, 0.6423, 0.6447], ["O", 0.0049, 0.0656, 0.4794], ["O", 0.8825, 0.8954, 0.5739], ["Y", 0.7367, 0.8967, 0.5264], ["O", 0.0144, 0.5632, 0.7965], ["O", 0.5041, 0.3706, 0.8504], ["Al", 0.7373, 0.4067, 0.7167], ["O", 0.7604, 0.4656, 0.6636], ["O", 0.3301, 0.9577, 0.7249], ["Y", 0.3871, 0.236, 0.6302], ["O", 0.6163, 0.3537, 0.7517], ["O", 0.1718, 0.5434, 0.9668], ["O", 0.2318, 0.2406, 0.4863], ["O", 0.7981, 0.2552, 0.6962], ["O", 0.477, 0.057, 0.6108], ["O", 0.7745, 0.7721, 0.7915], ["O", 0.4726, 0.2297, 0.9453], ["O", 0.1714, 0.8046, 0.5698], ["O", 0.185, 0.0159, 0.9539], ["Y", 0.9742, 0.769, 0.7926], ["O", 0.3463, 0.8452, 0.9784], ["Y", 0.4901, 0.1908, 0.7606], ["Al", 0.875, 0.2061, 0.8463], ["O", 0.5466, 0.746, 0.9489], ["O", 0.8704, 0.8835, 0.4513], ["Al", 0.2336, 0.0791, 0.7359], ["O", 0.6852, 0.863, 0.8869], ["O", 0.0392, 0.3581, 0.639], ["O", 0.1197, 0.5997, 0.882], ["O", 0.7733, 0.1054, 0.6284], ["O", 0.2653, 0.4597, 0.6882], ["O", 0.3707, 0.1781, 0.8727], ["Al", 0.6286, 0.7107, 0.8983], ["Al", 0.2597, 0.7003, 0.5396], ["O", 0.3797, 0.3838, 0.4508], ["O", 0.252, 0.3659, 0.6024], ["O", 0.6009, 0.0911, 0.7107], ["Al", 0.0446, 0.4886, 0.5315], ["O", 0.7963, 0.1406, 0.8032], ["O", 0.0153, 0.2397, 0.8205], ["Y", 0.3753, 0.6409, 0.6648], ["Y", 0.76, 0.4908, 0.5138], ["Y", 0.0282, 0.4442, 0.8522], ["O", 0.397, 0.8187, 0.8026], ["O", 0.8679, 0.8861, 0.9849], ["O", 0.3875, 0.8251, 0.6341]]}, "structure_after_r2scan": {"lattice_angstrom": [[10.88, 0.0, 0.0], [0.0, 10.88, 0.0], [0.0, 0.0, 31.268]], "sites_fractional": [["Si", 0.9665, 0.9928, 0.4382], ["Si", 0.272, 0.271, 0.4395], ["Si", 0.0176, 0.521, 0.4327], ["Si", 0.2287, 0.7263, 0.4356], ["Si", 0.538, 0.0071, 0.437], ["Si", 0.7219, 0.2354, 0.4317], ["Si", 0.4838, 0.4717, 0.4316], ["Si", 0.774, 0.7747, 0.4311], ["Si", 0.1277, 0.3713, 0.3937], ["Si", 0.3769, 0.1174, 0.3987], ["Si", 0.121, 0.8817, 0.3976], ["Si", 0.3762, 0.626, 0.3921], ["Si", 0.618, 0.3693, 0.3869], ["Si", 0.8703, 0.1278, 0.3907], ["Si", 0.6319, 0.8773, 0.3876], ["Si", 0.8764, 0.626, 0.3904], ["Si", 0.0009, 0.2509, 0.3487], ["Si", 0.2495, 0.0001, 0.3513], ["Si", 0.0039, 0.7544, 0.3488], ["Si", 0.2491, 0.4984, 0.3484], ["Si", 0.4917, 0.24, 0.3477], ["Si", 0.7532, 0.0036, 0.3454], ["Si", 0.5006, 0.7503, 0.3478], ["Si", 0.7487, 0.5002, 0.3478], ["Si", 0.125, 0.125, 0.3045], ["Si", 0.375, 0.375, 0.3045], ["Si", 0.125, 0.625, 0.3045], ["Si", 0.375, 0.875, 0.3045], ["Si", 0.625, 0.125, 0.3045], ["Si", 0.875, 0.375, 0.3045], ["Si", 0.625, 0.625, 0.3045], ["Si", 0.875, 0.875, 0.3045], ["Si", 0.0, 0.0, 0.261], ["Si", 0.25, 0.25, 0.261], ["Si", 0.0, 0.5, 0.261], ["Si", 0.25, 0.75, 0.261], ["Si", 0.5, 0.0, 0.261], ["Si", 0.75, 0.25, 0.261], ["Si", 0.5, 0.5, 0.261], ["Si", 0.75, 0.75, 0.261], ["Si", 0.125, 0.375, 0.2175], ["Si", 0.375, 0.125, 0.2175], ["Si", 0.125, 0.875, 0.2175], ["Si", 0.375, 0.625, 0.2175], ["Si", 0.625, 0.375, 0.2175], ["Si", 0.875, 0.125, 0.2175], ["Si", 0.625, 0.875, 0.2175], ["Si", 0.875, 0.625, 0.2175], ["Si", 0.0, 0.25, 0.174], ["Si", 0.25, 0.0, 0.174], ["Si", 0.0, 0.75, 0.174], ["Si", 0.25, 0.5, 0.174], ["Si", 0.5, 0.25, 0.174], ["Si", 0.75, 0.0, 0.174], ["Si", 0.5, 0.75, 0.174], ["Si", 0.75, 0.5, 0.174], ["Si", 0.125, 0.125, 0.1305], ["Si", 0.375, 0.375, 0.1305], ["Si", 0.125, 0.625, 0.1305], ["Si", 0.375, 0.875, 0.1305], ["Si", 0.625, 0.125, 0.1305], ["Si", 0.875, 0.375, 0.1305], ["Si", 0.625, 0.625, 0.1305], ["Si", 0.875, 0.875, 0.1305], ["Si", 0.9995, 0.0045, 0.0855], ["Si", 0.2518, 0.2425, 0.0862], ["Si", 0.0002, 0.5053, 0.0899], ["Si", 0.2544, 0.7459, 0.0847], ["Si", 0.4981, 0.9993, 0.0841], ["Si", 0.7473, 0.2466, 0.0859], ["Si", 0.4992, 0.4983, 0.0869], ["Si", 0.7515, 0.7528, 0.0888], ["Si", 0.123, 0.3788, 0.0497], ["Si", 0.3671, 0.1152, 0.0368], ["Si", 0.1208, 0.8709, 0.0435], ["Si", 0.388, 0.6237, 0.0389], ["Si", 0.6129, 0.3647, 0.0429], ["Si", 0.881, 0.1377, 0.0398], ["Si", 0.6297, 0.8704, 0.0426], ["Si", 0.8826, 0.6348, 0.0466], ["Si", 0.9845, 0.3014, 0.9993], ["Si", 0.255, 0.9578, 0.9946], ["Si", 0.9712, 0.7825, 0.9981], ["Si", 0.2526, 0.4861, 0.0048], ["Si", 0.4568, 0.277, 0.9951], ["Si", 0.7684, 0.989, 0.0026], ["Si", 0.5644, 0.7015, 0.9993], ["Si", 0.7598, 0.4924, 0.0138], ["O", 0.7037, 0.5803, 0.8862], ["Al", 0.8883, 0.0306, 0.6082], ["O", 0.0113, 0.7993, 0.7165], ["Y", 0.5067, 0.7107, 0.4913], ["O", 0.6247, 0.8937, 0.6623], ["O", 0.8459, 0.4118, 0.7577], ["Al", 0.9948, 0.473, 0.7501], ["Al", 0.09, 0.2712, 0.5983], ["O", 0.0709, 0.0611, 0.7256], ["O", 0.6691, 0.5931, 0.9872], ["O", 0.5721, 0.8579, 0.5768], ["O", 0.432, 0.2957, 0.5658], ["O", 0.5628, 0.6438, 0.6362], ["O", 0.5566, 0.5202, 0.4739], ["O", 0.822, 0.373, 0.8532], ["O", 0.9398, 0.4997, 0.9143], ["Al", 0.5089, 0.9201, 0.6256], ["O", 0.2649, 0.8159, 0.8937], ["Al", 0.7099, 0.63, 0.6638], ["Al", 0.1297, 0.477, 0.652], ["O", 0.0568, 0.3449, 0.5465], ["Al", 0.7888, 0.4543, 0.9046], ["Y", 0.2308, 0.9599, 0.6094], ["O", 0.0039, 0.9561, 0.6424], ["Al", 0.0593, 0.5949, 0.9327], ["O", 0.135, 0.8138, 0.8287], ["O", 0.8299, 0.9901, 0.7185], ["O", 0.7135, 0.337, 0.9313], ["O", 0.4809, 0.7199, 0.8789], ["O", 0.3992, 0.7139, 0.725], ["O", 0.0168, 0.5346, 0.7004], ["O", 0.3243, 0.5873, 0.832], ["O", 0.6988, 0.6193, 0.7203], ["O", 0.4564, 0.9634, 0.9089], ["O", 0.594, 0.8616, 0.7498], ["Al", 0.5413, 0.6977, 0.5836], ["O", 0.2006, 0.155, 0.608], ["Al", 0.9777, 0.95, 0.6986], ["Y", 0.827, 0.3332, 0.6246], ["Y", 0.0583, 0.9238, 0.8864], ["O", 0.21, 0.3557, 0.851], ["Al", 0.3468, 0.4216, 0.8287], ["O", 0.2931, 0.7506, 0.4831], ["Al", 0.9924, 0.6778, 0.6799], ["O", 0.9135, 0.5828, 0.5542], ["Y", 0.917, 0.1983, 0.749], ["O", 0.9569, 0.1677, 0.5883], ["O", 0.5746, 0.2678, 0.6412], ["Y", 0.5993, 0.1944, 0.5734], ["Al", 0.4229, 0.8532, 0.7498], ["O", 0.3376, 0.3712, 0.9851], ["O", 0.7492, 0.3452, 0.5599], ["O", 0.5333, 0.9202, 0.48], ["O", 0.301, 0.2169, 0.7095], ["O", 0.8783, 0.1426, 0.8953], ["Al", 0.6703, 0.9521, 0.7102], ["O", 0.8566, 0.6982, 0.649], ["O", 0.3491, 0.374, 0.7753], ["Al", 0.249, 0.3616, 0.7313], ["Al", 0.4525, 0.6861, 0.8255], ["O", 0.713, 0.724, 0.4753], ["Al", 0.2208, 0.7034, 0.8559], ["O", 0.0617, 0.2713, 0.9568], ["O", 0.4001, 0.6748, 0.5549], ["O", 0.922, 0.9275, 0.8365], ["Al", 0.7502, 0.1853, 0.9241], ["O", 0.7035, 0.0506, 0.9579], ["O", 0.1545, 0.0899, 0.8713], ["Y", 0.8956, 0.2062, 0.5196], ["Al", 0.6606, 0.7142, 0.7621], ["O", 0.1763, 0.5638, 0.5326], ["Al", 0.6103, 0.9904, 0.9132], ["Al", 0.1681, 0.2047, 0.8314], ["Y", 0.281, 0.3759, 0.5352], ["O", 0.5223, 0.06, 0.8092], ["O", 0.6306, 0.1368, 0.8872], ["O", 0.0925, 0.3436, 0.7463], ["Al", 0.669, 0.1736, 0.6717], ["O", 0.9585, 0.4817, 0.4792], ["O", 0.7323, 0.0907, 0.534], ["Y", 0.665, 0.4434, 0.812], ["O", 0.2524, 0.1288, 0.7915], ["Al", 0.4009, 0.8179, 0.925], ["Y", 0.3583, 0.9972, 0.8441], ["Y", 0.7274, 0.9582, 0.8202], ["Y", 0.232, 0.1943, 0.9297], ["Al", 0.5041, 0.2448, 0.8885], ["O", 0.8717, 0.4049, 0.993], ["O", 0.6262, 0.1265, 0.448], ["O", 0.6373, 0.6408, 0.5449], ["O", 0.1204, 0.6259, 0.4455], ["Y", 0.976, 0.7421, 0.5894], ["O", 0.5775, 0.6228, 0.7991], ["O", 0.0148, 0.7426, 0.9498], ["O", 0.7733, 0.3104, 0.4728], ["O", 0.1096, 0.6447, 0.6393], ["O", 0.9888, 0.0689, 0.4813], ["O", 0.8673, 0.9029, 0.5734], ["Y", 0.7177, 0.9008, 0.5271], ["O", 0.013, 0.5727, 0.7938], ["O", 0.4996, 0.3732, 0.8498], ["Al", 0.7292, 0.4121, 0.7164], ["O", 0.741, 0.4714, 0.663], ["O", 0.3426, 0.9782, 0.7308], ["Y", 0.3655, 0.2542, 0.6336], ["O", 0.6096, 0.3597, 0.7516], ["O", 0.1732, 0.5439, 0.9666], ["O", 0.2245, 0.2421, 0.4867], ["O", 0.7892, 0.2621, 0.6953], ["O", 0.4388, 0.0612, 0.6123], ["O", 0.78, 0.7752, 0.7918], ["O", 0.476, 0.2375, 0.9453], ["O", 0.1617, 0.8162, 0.5653], ["O", 0.1804, 0.018, 0.9544], ["Y", 0.9783, 0.7797, 0.7895], ["O", 0.3452, 0.8492, 0.9782], ["Y", 0.48, 0.1932, 0.7614], ["Al", 0.8729, 0.2122, 0.8456], ["O", 0.5497, 0.7541, 0.9499], ["O", 0.8636, 0.8841, 0.4519], ["Al", 0.2291, 0.0871, 0.737], ["O", 0.6861, 0.8693, 0.8864], ["O", 0.0176, 0.3615, 0.6392], ["O", 0.1206, 0.6057, 0.8814], ["O", 0.7553, 0.1123, 0.6279], ["O", 0.2627, 0.466, 0.6873], ["O", 0.3641, 0.1827, 0.8742], ["Al", 0.6305, 0.7169, 0.8992], ["Al", 0.2494, 0.7071, 0.5372], ["O", 0.373, 0.3845, 0.4516], ["O", 0.2236, 0.3955, 0.6074], ["O", 0.5986, 0.0979, 0.7136], ["Al", 0.0303, 0.4981, 0.5302], ["O", 0.7951, 0.1477, 0.8021], ["O", 0.0131, 0.2471, 0.8205], ["Y", 0.3671, 0.652, 0.6665], ["Y", 0.7452, 0.5017, 0.5129], ["Y", 0.0266, 0.4536, 0.8496], ["O", 0.3989, 0.8241, 0.8049], ["O", 0.8693, 0.8887, 0.9849], ["O", 0.3694, 0.8327, 0.6344]]}, "definitions": "The barrier for holes is the channel's valence edge less the insulator's, and that for electrons is the insulator's conduction edge less the channel's. By our own rule, the glass's valence edge passes over one filled level for every 20 anions, which in oxides usually puts it 0.2 to 0.7 eV under the highest, and with nitrogen can put it further. Its conduction edge passes over up to as many empty levels that are spread over fewer than ten atoms.", "run_times": ["r²SCAN and HSE06 on the channel's crystal in our DFT code (8 atoms): 26 s on 16 vCPUs (Intel Xeon).", "melt, quench and vibrations of the glass with PET-MAD, 6 runs (110 atoms): 780 to 2,327 s each on 4 vCPUs (AMD EPYC, Intel Xeon).", "r²SCAN relaxation of the glass in our DFT code, 6 runs (110 atoms): 88 to 298 s each on 16 vCPUs (AMD EPYC, Intel Xeon).", "levels of the glass in our DFT code, once with HSE06 and twice with dielectric-dependent PBE0, 6 runs (110 atoms): 151 to 569 s each on 16 vCPUs (AMD EPYC).", "melt and quench of the insulator on the channel with PET-MAD, 10 runs (229 atoms): 846 to 1,497 s each on 16 vCPUs (AMD EPYC, Intel Xeon).", "r²SCAN relaxation of the stack in our DFT code, 10 runs (229 atoms): 102 to 532 s each on 16 vCPUs (AMD EPYC, Intel Xeon)."]}